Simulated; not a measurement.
{"formula": "Rb3AgTe2", "space_group": "R-3c", "property": "spin–orbit splittings at the band edges", "method": {"name": "r²SCAN with spin–orbit coupling", "program": "dft", "known_error": "In our tests on 11 semiconductors with no atom heavier than tellurium, r²SCAN's split-off energies were typically 5% under the measured ones (in Carrier and Wei, arXiv:cond-mat/0403409), while its gaps are usually too narrow, and its spin splittings have had only one test against measurement (Sakano et al., arXiv:1205.3005)."}, "notes": ["The bands, and so the gap, were made self-consistent with spin–orbit coupling, with no atom moved.", "The crystal has an inversion, which with time reversal keeps every level twofold, so no band's spins are split.", "Coordinates of k are in the reciprocal axes of the conventional cell.", "The remaining notes are on the crystal's structure and ground state.", "r²SCAN+rVV10 puts Cu's and Ag's filled d levels too high, so such a compound's gap is typically 0.6 to 1.1 eV too narrow, and can close.", "With spin–orbit coupling a gap in r²SCAN+rVV10 is usually too narrow, so it needn't be nearer the real one than the gap without."], "values": {"r²SCAN_gap_without_the_coupling_eV": 2.38, "r²SCAN_gap_with_the_coupling_eV": 2.21, "valence_top_at": "near k = (0, 0, 1.12)", "conduction_bottom_at": "Γ", "valence_spin_splitting_meV": 0, "valence_spin_splitting_coefficient_α_eV_Å": 0, "conduction_spin_splitting_meV": 0, "conduction_spin_splitting_coefficient_α_eV_Å": 0}, "structure": {"cell": {"a": 9.766, "c": 19.964}, "sites": [["Rb", "18e", 0.2869, 0, 0.25], ["Ag", "6b", 0, 0, 0], ["Te", "12c", 0, 0, 0.1312]], "relaxed_in": "r²SCAN+rVV10", "starting_structure": "a guess, made by putting other elements into a known structure and scaling its cell"}, "ground_state": {"method": "r²SCAN+rVV10", "program": "dft", "energy_above_hull_meV_per_atom": 40, "magnetic_order": "none"}, "notes_on_the_results": {"notes": ["Without the coupling, neither edge is a threefold level that lies clear of the other bands, so no split-off energy is given."]}, "run_times": {"this_property": ["r²SCAN single point, 2 runs (12 atoms): 5 s (3×3×3 k-mesh) and 8 s (80 k-points) on 4 vCPUs (AMD EPYC).", "r²SCAN single point with band energies (12 atoms, 3×3×3 k-mesh, bands at 35 k-points): 9 s on 16 vCPUs (Intel Xeon).", "r²SCAN single point with band energies (12 atoms, 3×3×3 k-mesh, bands at 19 k-points): 11 s on 4 vCPUs (AMD EPYC).", "r²SCAN+SOC single point with band energies (12 atoms, 3×3×3 k-mesh, with a search for the band edges over many further k-points): 13 s on 16 vCPUs (Intel Xeon).", "Together these used 7.5 vCPU-minutes."]}}